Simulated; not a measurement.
{"formula": "YPd8In2", "space_group": "C2/m", "property": "relaxed structure and formation energy", "method": {"name": "r²SCAN", "program": "dft", "known_error": "On alloys and other crystals with few anions or none in our tests, it missed measured formation enthalpies by 0.05 eV per atom and volumes by 1.5% on average. Its competing phases and elements may have used any of our builds. Put on one zero, their energies agreed within 0.13 meV per atom in nine of ten, but about one magnetic run in fifty ended in another state."}, "notes": ["A learned potential took the relaxation's first steps, and DFT finished it. No distortion of lower symmetry was looked for, except any that an order of spins or orbitals brings, so the crystal may be unstable against one.", "The hull is built from a list of measured and predicted phases of these elements, in the same method. Most of those were relaxed by a learned potential and then loosely by DFT, which in a few left the potential's cell as it was.", "In our tests the cohesive energies of 22 transition metals missed by 0.4 eV per atom on average, and a compound carries its elements' errors in proportion.", "The states at the Fermi level are averaged over about 0.1 eV.", "A label such as Pd1 counts that element's sites, in the structure's order.", "The formation energy is relative to hcp Y (ferromagnetic in r²SCAN, unlike the real metal; the moments lower that metal by about 40 meV per Y atom), fcc Pd (ferromagnetic in r²SCAN, unlike the real metal; the moments lower that metal by about 10 meV per Pd atom) and tetragonal In.", "Our list of phases has no other structure of this formula, so none was compared."], "values": {"formation_energy_eV_per_atom": -0.588, "energy_above_hull_meV_per_atom": 70, "cohesive_energy_eV_per_atom": 4.38, "band_gap_eV": 0.0, "states_at_fermi_level_per_eV_per_atom": 0.43, "unenhanced_sommerfeld_coefficient_mJ_per_K2_per_mol_of_atoms": 1.0, "density_g_per_cm3": 10.58, "volume_Å3_per_atom": 16.7, "magnetic_order": "none", "dimensions_of_bonding": 3, "is_polar": false, "nearest_neighbours_Å": {"Pd–In": 2.69, "Pd–Pd": 2.73, "Y–Pd": 2.82}, "neighbours": {"Y": "12 Pd at 2.82 to 2.93 Å [cuboctahedron]", "Pd1": "3 In (2 at 2.78 and 1 at 3.00 Å), 8 Pd (1 at 2.80, 2 at 2.84 and 5 at 2.91 Å) and 1 Y at 2.89 Å [cuboctahedron]", "Pd2": "3 In (1 at 2.69 and 2 at 2.82 Å), 8 Pd at 2.80 to 2.92 Å and 1 Y at 2.82 Å [cuboctahedron]", "Pd3": "3 In (2 at 2.81 and 1 at 2.83 Å), 7 Pd at 2.84 to 2.98 Å and 2 Y at 2.93 Å [cuboctahedron]", "Pd4": "9 Pd at 2.73 to 2.98 Å, 1 In at 2.75 Å and 2 Y at 2.92 Å [cuboctahedron]", "In": "10 Pd at 2.69 to 3.00 Å and 2 In at 3.20 Å [cuboctahedron]"}, "shortest_distances_of_other_pairs_Å": {"Y–In": 3.96}, "lowest_mixture_of_other_formulas": [{"formula": "Pd3In", "space_group": "I4/mmm", "share_of_atoms": 0.364, "formation_energy_eV_per_atom": -0.503, "structure_is_from": "the Materials Project"}, {"formula": "YPd3", "space_group": "Pm-3m", "share_of_atoms": 0.364, "formation_energy_eV_per_atom": -0.883, "structure_is_from": "the Materials Project"}, {"formula": "Pd2In", "space_group": "Pnma", "share_of_atoms": 0.273, "formation_energy_eV_per_atom": -0.566, "structure_is_from": "the Materials Project"}], "energy_above_that_mixture_meV_per_atom": 70}, "structure": {"cell": {"a": 14.402, "b": 4.145, "c": 6.465, "beta": 107.86}, "sites": [["Y", "2a", 0, 0, 0], ["Pd", "4i", 0.0947, 0, 0.464], ["Pd", "4i", 0.1805, 0, 0.915], ["Pd", "4i", 0.357, 0, 0.8019], ["Pd", "4i", 0.4598, 0, 0.2791], ["In", "4i", 0.2798, 0, 0.3426]], "relaxed_in": "r²SCAN", "before_relaxation": {"source": "a calculated one from the Alexandria database", "space_group": "C2/m", "cell": {"a": 14.558, "b": 4.175, "c": 6.535, "beta": 107.79}, "sites": [["Y", "2a", 0, 0, 0], ["Pd", "4i", 0.0945, 0, 0.4644], ["Pd", "4i", 0.1804, 0, 0.9149], ["Pd", "4i", 0.3573, 0, 0.8015], ["Pd", "4i", 0.46, 0, 0.2789], ["In", "4i", 0.2797, 0, 0.3421]]}}, "notes_on_the_results": {"notes": ["No lower state came from starting with parallel spins."]}, "run_times": {"relaxation_and_ground_state": ["The learned potential PET-MAD, first guess at the structure, which DFT may not use (11 atoms): 15 s on 4 vCPUs (AMD EPYC).", "r²SCAN single point, 2 runs (11 atoms): 10 s (200 k-points, light settings) and 31 s (60 k-points, spin-polarised) on 4 vCPUs.", "r²SCAN single point, 3 runs (11 atoms): from 9 s (200 k-points, spin-polarised, light settings) to 18 s (512 k-points) on 16 vCPUs, summing to 36 s.", "r²SCAN relaxation (11 atoms, 225 k-points, 5 steps): 28 s on 16 vCPUs (Intel Xeon).", "r²SCAN single point with band energies (11 atoms, 240 k-points, bands at 366 k-points): 13 s on 16 vCPUs (Intel Xeon).", "Together these used 24 vCPU-minutes."]}}